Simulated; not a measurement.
{"formula": "RhSbP", "space_group": "P2_1/c", "property": "infrared spectrum", "method": {"name": "r²SCAN, from the harmonic vibrations at Γ and the Born charges", "program": "dft", "known_error": "In our tests of r²SCAN on 200 measured infrared and Raman lines of 41 crystals, half of the frequencies were within 1.6% and nine in ten within 7%, soft ones worst, but no intensity was compared with a measurement."}, "notes": ["By symmetry, the optical modes are 9Ag + 9Bg, seen in Raman spectra alone; and 8Au + 7Bu, seen in infrared spectra alone.", "Only a few kinds of bond are examined in naming a mode's motion, so it may also stretch others.", "The lines are at their harmonic, transverse frequencies. Stability away from Γ wasn't calculated. Intensities are areas, averaged over directions and for a mole of the formula as it's written. A relative one has the largest as 100, and is null where symmetry forbids the line. Brackets give the direction of the field that is absorbed. Only the main shares of the kinetic energy are given.", "The values leave out spin–orbit coupling."], "caution": "The crystal's structure or ground state is in some doubt; see the notes after the results.", "structure": {"cell": {"a": 6.239, "b": 6.199, "c": 6.256, "beta": 113.52}, "sites": [["Rh", "4e", 0.2058, 0.0158, 0.2032], ["Sb", "4e", 0.3421, 0.6237, 0.1402], ["P", "4e", 0.1488, 0.1364, 0.8273]], "relaxed_in": "r²SCAN", "starting_structure": "a calculated one from the Alexandria database"}, "values": {"infrared_active_lines": 15, "strongest_line_cm-1": 304, "its_intensity_km_per_mol": 421, "total_intensity_km_per_mol": 1584, "highest_polar_longitudinal_frequency_cm-1": 405, "lines": [{"frequency_cm-1": 98, "symmetry": "Ag", "relative_intensity": null, "raman_active": true, "kinetic_energy": "Sb 75%, Rh 17%"}, {"frequency_cm-1": 100, "symmetry": "Bg", "relative_intensity": null, "raman_active": true, "kinetic_energy": "Sb 70%, Rh 19%"}, {"frequency_cm-1": 123, "symmetry": "Au (∥ b)", "relative_intensity": 0, "raman_active": false, "kinetic_energy": "Sb 68%, Rh 28%"}, {"frequency_cm-1": 125, "symmetry": "Ag", "relative_intensity": null, "raman_active": true, "kinetic_energy": "Sb 69%, Rh 27%"}, {"frequency_cm-1": 127, "symmetry": "Bg", "relative_intensity": null, "raman_active": true, "kinetic_energy": "Sb 65%, Rh 29%"}, {"frequency_cm-1": 129, "symmetry": "Au (∥ b)", "relative_intensity": 9, "raman_active": false, "kinetic_energy": "Sb 78%, Rh 16%"}, {"frequency_cm-1": 154, "symmetry": "Ag", "relative_intensity": null, "raman_active": true, "kinetic_energy": "Sb 91%"}, {"frequency_cm-1": 158, "symmetry": "Bg", "relative_intensity": null, "raman_active": true, "kinetic_energy": "Sb 82%"}, {"frequency_cm-1": 161, "symmetry": "Bu (⊥ b)", "relative_intensity": 7, "raman_active": false, "kinetic_energy": "Sb 86%"}, {"frequency_cm-1": 185, "symmetry": "Bu (⊥ b)", "relative_intensity": 46, "raman_active": false, "kinetic_energy": "Sb 51%, Rh 43%"}, {"frequency_cm-1": 190, "symmetry": "Au (∥ b)", "relative_intensity": 4, "raman_active": false, "kinetic_energy": "Rh 66%, Sb 27%"}, {"frequency_cm-1": 190, "symmetry": "Ag", "relative_intensity": null, "raman_active": true, "kinetic_energy": "Rh 57%, Sb 27%, P 17%"}, {"frequency_cm-1": 196, "symmetry": "Au (∥ b)", "relative_intensity": 18, "raman_active": false, "kinetic_energy": "Rh 75%, Sb 25%"}, {"frequency_cm-1": 196, "symmetry": "Bg", "relative_intensity": null, "raman_active": true, "kinetic_energy": "Rh 58%, Sb 31%"}, {"frequency_cm-1": 197, "symmetry": "Bu (⊥ b)", "relative_intensity": 29, "raman_active": false, "kinetic_energy": "Rh 72%, Sb 26%"}, {"frequency_cm-1": 203, "symmetry": "Ag", "relative_intensity": null, "raman_active": true, "kinetic_energy": "Rh 75%, Sb 23%"}, {"frequency_cm-1": 204, "symmetry": "Au (∥ b)", "relative_intensity": 22, "raman_active": false, "kinetic_energy": "Rh 52%, Sb 43%"}, {"frequency_cm-1": 206, "symmetry": "Bu (⊥ b)", "relative_intensity": 26, "raman_active": false, "kinetic_energy": "Rh 64%, Sb 35%"}, {"frequency_cm-1": 211, "symmetry": "Bg", "relative_intensity": null, "raman_active": true, "kinetic_energy": "Rh 70%, Sb 29%"}, {"frequency_cm-1": 242, "symmetry": "Ag", "relative_intensity": null, "raman_active": true, "kinetic_energy": "Rh 81%"}, {"frequency_cm-1": 250, "symmetry": "Bg", "relative_intensity": null, "raman_active": true, "kinetic_energy": "Rh 83%"}, {"frequency_cm-1": 281, "symmetry": "Ag", "relative_intensity": null, "raman_active": true, "kinetic_energy": "P 70%, Rh 28%", "motion": "stretches Rh–P"}, {"frequency_cm-1": 284, "symmetry": "Bg", "relative_intensity": null, "raman_active": true, "kinetic_energy": "P 76%, Rh 23%", "motion": "stretches Rh–P"}, {"frequency_cm-1": 297, "symmetry": "Au (∥ b)", "relative_intensity": 3, "raman_active": false, "kinetic_energy": "P 90%", "motion": "stretches Rh–P"}, {"frequency_cm-1": 304, "symmetry": "Bu (⊥ b)", "relative_intensity": 100, "raman_active": false, "kinetic_energy": "P 83%, Rh 16%", "motion": "stretches Rh–P"}, {"frequency_cm-1": 333, "symmetry": "Ag", "relative_intensity": null, "raman_active": true, "kinetic_energy": "P 89%", "motion": "stretches Rh–P"}, {"frequency_cm-1": 344, "symmetry": "Au (∥ b)", "relative_intensity": 33, "raman_active": false, "kinetic_energy": "P 88%"}, {"frequency_cm-1": 345, "symmetry": "Bu (⊥ b)", "relative_intensity": 17, "raman_active": false, "kinetic_energy": "P 94%"}, {"frequency_cm-1": 359, "symmetry": "Bg", "relative_intensity": null, "raman_active": true, "kinetic_energy": "P 89%"}, {"frequency_cm-1": 381, "symmetry": "Ag", "relative_intensity": null, "raman_active": true, "kinetic_energy": "P 95%", "motion": "stretches Rh–P"}, {"frequency_cm-1": 388, "symmetry": "Au (∥ b)", "relative_intensity": 13, "raman_active": false, "kinetic_energy": "P 88%", "motion": "stretches Rh–P"}, {"frequency_cm-1": 393, "symmetry": "Bu (⊥ b)", "relative_intensity": 50, "raman_active": false, "kinetic_energy": "P 87%", "motion": "stretches Rh–P"}, {"frequency_cm-1": 426, "symmetry": "Bg", "relative_intensity": null, "raman_active": true, "kinetic_energy": "P 96%", "motion": "stretches Rh–P"}]}, "ground_state": {"method": "r²SCAN", "program": "dft", "energy_above_hull_meV_per_atom": 0, "magnetic_order": "none"}, "notes_on_the_results": {"notes": ["The Born charges, as means over directions and each element's atoms, are −5.29 for Rh, 2.88 for Sb and 2.40 for P. A line's dipole needn't follow from the mean Born charges, since their principal values run from 1.71 to 2.99 for P.", "The remaining notes are on the crystal's structure and ground state.", "Without spin–orbit coupling, a narrow gap in r²SCAN of a compound of Sb, Te, Hg or Tl can be too wide as well as too narrow."]}, "run_times": {"this_property": ["r²SCAN DFPT Γ-point phonons, permittivity and Born charges with their ground state (12 atoms, 180 k-points, 900-point k-mesh for the density and further k-points of its own for the field's response): 3.4 min on 16 vCPUs (AMD EPYC)."]}}